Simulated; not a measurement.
{"conductor": "WC (WC type)", "boundary": "(30-34) twin boundary", "disorientation_deg": 97, "series": ["The resistance of grain boundaries in WC (WC type): twins by 180° on planes through [1-210]", "The resistance of grain boundaries in WC (WC type): twins by 180° about the boundary's normal", "The resistance of the (30-34) twin boundary in WC type conductors"], "method": "Landauer transmission at zero bias between two semi-infinite perfect crystals, from plane-wave PAW DFT in our DFT code, in r²SCAN, PBEsol, LAK (the meta-GGA of Lebeda, Aschebrock and Kümmel) and PBEsol+SOC (with spin–orbit coupling), all on one structure. The junction's potential comes from a slab of 252 atoms, with about 25 Å or more of each crystal, k-points that span 57 Å or more, Fermi–Dirac occupations at 300 K and no search for lower electronic states. Each crystal's potential comes from a bulk run of its own. The plane waves fade out smoothly around 390 eV in r²SCAN, 390 eV in PBEsol, 570 eV in LAK and 390 eV in PBEsol+SOC. The conductance per area, G, is averaged over the electrons' energies at 300 K, with the atoms at rest, and is summed over 739 inequivalent k-points in r²SCAN, which the program refined. With G₁ and G₂ the perfect crystals' ballistic conductances, the specific resistance is 1/G − (1/G₁ + 1/G₂)/2, a formula that takes the arriving electrons' directions to be randomised. 1 fΩ m² is 10⁻¹⁵ Ω m². In r²SCAN, PBEsol, LAK and PBEsol+SOC we left out the program's second self-consistent run, at 300 K and on refined k-points.", "structure_found_by": "The clean boundary is flat, ordered and at 0 K. 5,543 trials on interatomic potentials, ranked by the learned potential PET-MAD, proposed its forms, at the crystal's own composition. r²SCAN relaxed the best in a periodic bicrystal, whose boundaries are about 12 Å apart, and this is the lowest that ended soundly, or the simplest that ties with it. It was then set between two perfect crystals at r²SCAN's lattice, which were held at the offset of that bicrystal's grains, and r²SCAN relaxed the 19 Å between them again, in a slab with about 7 Å or more of each.", "tests": "On 15 ordered grain boundaries in 11 conductors, 25 Å of each crystal in the slab changed the resistance by at most 0.5%. Relaxing a region about 10 Å thicker around each of those boundaries changed its resistance by at most 2%. As a second code, SIESTA with TBtrans repeated 200 of our smaller ordered boundaries in PBEsol, on the same structures and by the same formula. Of those, 95 had a guest, and 183 were drawn at random. It gave no result on 2 more. Our DFT code's whole resistance differed from SIESTA's by a median 1.3%, and by at most 20%.", "lab_check": "We found no usable measurement of the resistance of a boundary or fault in such a compound. On elemental metals' clean boundaries this method missed its lab check, as in earlier studies, since real polycrystals resisted up to several times as much.", "doubts": ["Some of these results are doubtful; see the notes after them."], "results": {"r²SCAN": {"specific_resistance_fOhm_m2": 6.83, "conductance_per_fOhm_m2": 0.09456, "perfect_crystal's_ballistic_conductance_per_fOhm_m2": 0.267, "percent_of_channels_reflected": 64.6, "program's_estimate_of_the_k_sum's_error_in_the_conductance_percent": 0.7}, "PBEsol": {"specific_resistance_fOhm_m2": 5.9, "conductance_per_fOhm_m2": 0.1081, "perfect_crystal's_ballistic_conductance_per_fOhm_m2": 0.298, "percent_of_channels_reflected": 63.7, "program's_estimate_of_the_k_sum's_error_in_the_conductance_percent": 0.7}, "LAK": {"specific_resistance_fOhm_m2": 8.11, "conductance_per_fOhm_m2": 0.07755, "perfect_crystal's_ballistic_conductance_per_fOhm_m2": 0.209, "percent_of_channels_reflected": 62.9, "program's_estimate_of_the_k_sum's_error_in_the_conductance_percent": 0.6}, "PBEsol+SOC": {"specific_resistance_fOhm_m2": 6.57, "conductance_per_fOhm_m2": 0.09749, "perfect_crystal's_ballistic_conductance_per_fOhm_m2": 0.272, "percent_of_channels_reflected": 64.1, "program's_estimate_of_the_k_sum's_error_in_the_conductance_percent": 0.7}}, "range_across_methods_as_percent_of_their_mean": 32.3, "resistivity_that_one_such_boundary_across_a_line_every_10_nm_would_add_uOhm_cm": {"r²SCAN": 68.3, "PBEsol": 59.0, "LAK": 81.1, "PBEsol+SOC": 65.7}, "copper_calculated_likewise": {"boundary": "Σ5 (210)[001] symmetric tilt boundary", "specific_resistance_fOhm_m2": {"r²SCAN": 0.142, "PBEsol": 0.14, "LAK": 0.146}, "this_boundary's_over_that": {"r²SCAN": 48, "PBEsol": 42, "LAK": 56}}, "the_boundary": {"about": "In r²SCAN, for the clean boundary in the periodic bicrystal. A bond joins unlike atoms within 2.75 Å. An atom is disturbed if its neighbours lie, as a root mean square, over a tenth of the shortest bond from their places in either grain.", "lattice_constants_A": [2.913, 2.913, 2.836], "energy_J_m2": 3.455, "excess_volume_A3_per_A2": 0.28, "repeat's_area_A2": 38.4, "the_boundary's_plane_is": "no mirror or glide plane", "disturbed_atoms_per_nm2": 49.4, "net_bonds_missing_per_nm2": 13.0, "shortest_distances_A": {"bicrystal": {"C–C": 2.6, "C–W": 2.06, "W–W": 2.63}, "bulk": {"C–C": 2.84, "C–W": 2.2, "W–W": 2.84}}}, "its_electrons": {"method": "r²SCAN", "percent_reflected_at_0.15_eV_below_the_Fermi_level_at_it_and_0.15_eV_above": [73, 65, 58], "least_and_most_Bader_charge_e": {"between_the_crystals": {"C": [-1.52, -1.27], "W": [1.1, 1.8]}, "in_the_lower_crystal": {"C": -1.49, "W": 1.49}}}, "structure": {"repeat_in_the_plane_A": [[2.9127, 0.0, 0.0], [0.0, 13.1975, 0.0]], "lower_crystal": {"fills_the_heights_below_A": 3.091, "vectors_A": [[-2.9127, 0.0, 0.0], [0.0, -13.1975, 0.0], [1.4563, -3.7564, 0.542]], "atoms_A": [["W", 2.184, 9.066, 4.446], ["C", 0.728, 8.795, 6.072]]}, "atoms_between_A": [["C", 2.184, 1.19, 3.358], ["W", 2.184, 3.387, 3.366], ["C", 0.728, 10.618, 3.892], ["W", 0.728, 12.826, 3.893], ["C", 2.184, 6.866, 4.459], ["W", 2.184, 9.057, 4.446], ["C", 0.728, 3.125, 4.996], ["W", 0.728, 5.315, 5.011], ["C", 2.184, 12.556, 5.5], ["W", 2.184, 1.563, 5.525], ["C", 0.728, 8.782, 6.077], ["W", 0.728, 10.983, 6.036], ["W", 2.184, 7.242, 6.646], ["C", 2.184, 5.051, 6.651], ["C", 0.728, 1.305, 7.141], ["W", 0.728, 3.481, 7.188], ["C", 2.184, 10.714, 7.629], ["W", 2.184, 12.913, 7.643], ["W", 0.728, 9.19, 8.248], ["C", 0.728, 6.995, 8.305], ["C", 2.184, 3.212, 8.795], ["W", 2.184, 5.422, 8.845], ["C", 0.728, 12.612, 9.148], ["W", 0.728, 1.594, 9.354], ["W", 2.184, 11.192, 9.8], ["C", 2.184, 8.996, 9.891], ["C", 0.728, 5.146, 10.451], ["W", 0.728, 7.389, 10.488], ["C", 2.184, 1.406, 10.866], ["W", 2.184, 3.518, 10.982], ["C", 2.184, 11.994, 11.794], ["W", 2.184, 9.677, 11.939], ["W", 0.728, 0.408, 12.123], ["C", 2.184, 6.979, 12.115], ["C", 0.728, 3.148, 12.477], ["W", 0.728, 5.34, 12.674], ["C", 0.728, 10.162, 13.429], ["W", 0.728, 7.979, 13.477], ["C", 2.184, 0.777, 13.802], ["W", 2.184, 11.73, 13.902], ["W", 0.728, 2.363, 14.384], ["C", 0.728, 4.584, 14.626], ["C", 2.184, 8.247, 15.087], ["W", 2.184, 6.037, 15.1], ["C", 0.728, 12.029, 15.523], ["W", 0.728, 9.818, 15.598], ["W", 2.184, 0.386, 16.047], ["C", 2.184, 2.557, 16.049], ["W", 0.728, 4.105, 16.652], ["C", 0.728, 6.332, 16.717], ["C", 2.184, 10.096, 17.201], ["W", 2.184, 7.891, 17.231], ["C", 0.728, 0.646, 17.698], ["W", 0.728, 11.662, 17.724], ["W", 2.184, 2.191, 18.26], ["C", 2.184, 4.389, 18.286], ["C", 0.728, 8.161, 18.841], ["W", 0.728, 5.944, 18.837], ["C", 2.184, 11.922, 19.35], ["W", 2.184, 9.727, 19.373], ["C", 0.728, 2.467, 19.894], ["W", 0.728, 0.278, 19.894], ["C", 2.184, 6.226, 20.459], ["W", 2.184, 4.02, 20.447], ["C", 0.728, 9.992, 20.991], ["W", 0.728, 7.784, 20.996], ["C", 2.184, 0.549, 21.524], ["W", 2.184, 11.55, 21.53]], "upper_crystal": {"fills_the_heights_above_A": 21.803, "vectors_A": [[2.9127, 0.0, 0.0], [0.0, 13.1975, 0.0], [-1.4563, 3.7564, 0.542]], "atoms_A": [["W", 0.728, 4.131, 16.654], ["C", 2.184, 4.402, 18.28]]}}, "notes_on_the_results": {"doubts": ["Few or none of the search's random starts led straight to this form, so a lower one may well exist."]}, "run_times": ["r²SCAN relaxation between two leads, in our DFT code (120 atoms): 147 s on 32 vCPUs (AMD EPYC).", "r²SCAN transmission in our DFT code (252 atoms): 233 s on one H100.", "PBEsol transmission in our DFT code (252 atoms): 239 s on one H100.", "LAK transmission in our DFT code (252 atoms): 269 s on one H100.", "PBEsol+SOC transmission in our DFT code (252 atoms): 1,376 s on one H100."]}